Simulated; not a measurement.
{"subject": "A step of wet etching: the Si–N bond of SiF₃–N(SiH₃)₂, attacked in water by H₃O⁺ (hydrolysis), with 4 further water molecules", "context": "The cluster is a free molecule that stands for one site of silicon nitride, with no lattice to hold it. The etchant is met in acid baths. Clusters and etchants are crossed systematically, so this needn't be a workable etch, and one step's rate isn't a film's etch rate.", "cluster_smiles": "F[Si:1](F)(F)[N:2]([SiH3])[SiH3]", "etchant_smiles": "[OH3+:3]", "numbered_atoms": "1 is the centre, 2 leaves it, and 3 or an atom like it attacks. Protons on N, O, S and halogens are free to move, so the names are of the starting forms.", "total_charge": 1, "method": {"search": "A learned potential (OrbMol-v2), with a correction for the solvent that we fitted to DFT, searched at random for the complexes, intermediates and saddles, with protons passing directly or by way of the other molecules. It kept only paths on which the named etchant breaks the named bond, though a water may bind the centre too, and which leave the cluster's other bonds whole. So an attack by another of the molecules, on another bond or on a capping group may be faster. Most of that search ran on a quicker network that we taught to copy the potential, which then refined the lowest. All structures are closed shells, so no path by way of radicals, or of the solid's own electrons and holes, was searched.", "structures_and_vibrations": "B3LYP-D4 in PySCF, in a C-PCM continuum of water with SMD's radii (but at least 2 Å for metals), then converged the lowest candidates, followed each saddle downhill to both its ends by relaxations in short steps, and gave the vibrations, by differences of its forces. Its basis is def2-SVP on H to F, and def2-TZVP on heavier atoms without the main groups' f functions, with diffuse functions on N, chalcogens and halogens. Every structure, vibration and energy here is from DFT or beyond. ", "energies": "Final energies are single points by PySCF, in the def2-TZVPD basis with density fitting, in SMD's continuum of water at 25 °C, with SMD18's radii for Br and I and at least 2 Å for each metal. Elements past Kr have def2's scalar-relativistic core potentials, and there is no other relativity, no spin–orbit coupling and no counterpoise correction. The second continuum is C-PCM, with 1.2 times the van der Waals radii (1.32 Å for H, and at least 2.4 Å for metals) and no surface tensions. The values in a vacuum are on the same structures. There most ions with two or more negative charges don't bind their last electrons, which only the basis holds in. CCSD(T) is a composite estimate of its basis limit in a vacuum, with ωB97M-V's solvation energy added: Hartree–Fock in quadruple zeta, MP2's correlation extrapolated from triple and quadruple zeta (both by PySCF), and Psi4's DLPNO-CCSD(T) less its local MP2 in triple zeta, with its normal cut-offs, but for a tight one on pairs and looser ones on triples. The bases are jun-cc-pV(n+d)Z for H, B to F and Al to Cl, cc-pwCVnZ for the d block, and aug-cc-pwCVnZ less its highest diffuse shell for the heavier p block, with core potentials from Cu on. The d block's outer cores and the heavier p block's d shells are correlated, and other cores are frozen. On 14 small reactions of ours, the local approximation was 0.014 eV (0.6% of their mean size) from canonical CCSD(T) on average, and at most 0.04 eV (3%), and bound every complex a little too weakly.", "charges_and_bond_orders": "Charges, Wiberg's bond orders (both in intrinsic atomic orbitals) and frontier levels are ωB97M-V's in SMD. Atoms are numbered by their lines in that point's own structure, and angles are in degrees.", "free_energies": "A free energy adds to each method's energy the zero-point and thermal terms of a rigid rotor and harmonic oscillator, with Grimme's free-rotor entropy for soft modes, at 1 mol/L. Each state is the lowest arrangement that was found for it, with no symmetry number or entropy of conformers, so values are for one bond. Changes of conformer and of hydrogen bonds, the moves of protons away from an intermediate's centre or within the reactants' and products' complexes, and a metal's uptake of water are all taken to be fast.", "barriers_and_rates": "The barrier is the largest rise in free energy along the path, from the separate reactants, their complex, or any intermediate that is reached before that rise's top. B3LYP-D4, with estimated thermal terms, judges which minima off the path are so reached. But where such a minimum seemed deep enough to raise the barrier, and its way in lay within about 30 kJ/mol of that top, ωB97M-V at 25 °C settles it for all methods. Every method's barrier is along the path that is lowest by ωB97M-V, which needn't be its own lowest. Rates are Eyring's, with no tunnelling or recrossing. The continuum is that of pure water at 25 °C at every temperature, which is a rough stand-in for a hot or concentrated bath, and its own entropy is counted in the energy. Bringing molecules together costs a gas's entropy here, so a barrier from the separate reactants probably grows too fast with temperature, by roughly 15 kJ/mol in 100 K, and these rates give no reliable activation energy."}, "known_errors": "These calculations missed their check against measurements, in every method. On 31 measured rates of molecules in water, ωB97M-V's barriers are 13 kJ/mol (17%) off on average, which is over a hundredfold in rate. It orders 49 of 53 clearly different pairs of molecules' rates rightly, but its differences are about as far off as the measured ones are large. Against 19 etch rates of Si, Ge and their compounds, each taken as one site's barrier, it's 27 kJ/mol (30%) off, and orders only 16 of 21 clear pairs rightly, so it doesn't predict selectivities. Its 22 activation energies are 30 kJ/mol (51%) too low on average. No molecule tested an oxidation, fluoride's attack on Si, or any bond of Si or Ge but Si–O, and nothing tested HfO₂, ZrO₂, a low-k film or any III–V compound but AlN. For Si–N bonds, ωB97M-V's barriers are 38 kJ/mol (40%) too low on average against six etch rates of silicon nitride, and they wrongly make it faster than silica in dilute HF. H₃O⁺ has to stay beside the bond, and one of its own few waters attacks, so its barrier is probably higher than in a bath. Water's own path also runs in such a bath, so a barrier above water's doesn't mean that this etchant slows the step. In our own tests, three new searches in place of the one, with an earlier and less thorough way of following them up, moved 102 barriers by 4 kJ/mol (6%) on average, 13 of them by over 10, and by at most 26. Converging and vibrating the structures again in a triple-zeta basis on every atom moved 21 smaller cases' barriers by 1.2 kJ/mol (1.4%) on average, and by at most 4. The forces leave out the grid's response. Adding it, on a finer grid, moved 34 structures' free energies by 0.3 kJ/mol on average (0.4% of a typical barrier), and by at most 3.", "separate_reactants": {"about": "The zero of every level is the cluster alone at 1 mol/L, and the etchant together with its waters at 1 mol/L, each in the continuum.", "cluster": {"centre": "Si2", "centre's_charge": 2.08, "centre's_neighbours": [{"atoms": "Si2–N5", "group": "N(Si)(Si), which leaves", "length_ang": 1.675, "bond_order": 0.83, "charge": -1.36, "hydrogen_bonds_accepted": 0}, {"atoms": "Si2–F1", "group": "F", "length_ang": 1.591, "bond_order": 0.66, "charge": -0.56, "hydrogen_bonds_accepted": 0, "angle_from_the_leaving_atom": 114}, {"atoms": "Si2–F3", "group": "F", "length_ang": 1.592, "bond_order": 0.65, "charge": -0.56, "hydrogen_bonds_accepted": 0, "angle_from_the_leaving_atom": 110}, {"atoms": "Si2–F4", "group": "F", "length_ang": 1.592, "bond_order": 0.66, "charge": -0.56, "hydrogen_bonds_accepted": 0, "angle_from_the_leaving_atom": 114}], "highest_filled_eV": -10.519, "lowest_empty_eV": 0.73}, "etchant_with_its_waters": {"molecules": "H₃O⁺ + 4 H₂O", "highest_filled_eV": -11.973}}, "mechanism": "associative: the centre takes a new group, and the bond breaks afterwards", "lowest_path_found": [{"point": "the reactants' complex", "molecules": "Si₃H₆NF₃ + H₃O⁺ + 4 H₂O", "free_energy_at_25_C_kJ_per_mol": {"ωB97M-V": 31.8, "PBE0-D3(BJ)": 33.6, "r²SCAN-D4": 30.0, "LC-ωPBE-D3(BJ)": 33.0, "ωB97M-V in C-PCM": 37.9}, "energy_without_thermal_terms_by_ωB97M-V_kJ_per_mol": -24.9, "centre": "Si2", "centre's_charge": 2.05, "centre's_neighbours": [{"atoms": "Si2–N5", "group": "N(Si)(Si), which leaves", "length_ang": 1.677, "bond_order": 0.83, "charge": -1.35, "hydrogen_bonds_accepted": 0}, {"atoms": "Si2–F1", "group": "F", "length_ang": 1.591, "bond_order": 0.65, "charge": -0.56, "hydrogen_bonds_accepted": 0, "angle_from_the_leaving_atom": 115}, {"atoms": "Si2–F3", "group": "F", "length_ang": 1.598, "bond_order": 0.65, "charge": -0.57, "hydrogen_bonds_accepted": 0, "angle_from_the_leaving_atom": 111}, {"atoms": "Si2–F4", "group": "F", "length_ang": 1.588, "bond_order": 0.66, "charge": -0.56, "hydrogen_bonds_accepted": 0, "angle_from_the_leaving_atom": 114}], "imaginary_modes_counted_as_real_per_cm": ["19i"]}, {"point": "saddle 1", "what": "Between the two ends of its descents, Si2–O9 forms.", "unstable_mode_per_cm": "110i", "that_mode_mostly_changes": ["Si2–O9"], "free_energy_at_25_C_kJ_per_mol": {"ωB97M-V": 44.8, "PBE0-D3(BJ)": 49.1, "r²SCAN-D4": 45.2, "LC-ωPBE-D3(BJ)": 47.4, "ωB97M-V in C-PCM": 56.0}, "energy_without_thermal_terms_by_ωB97M-V_kJ_per_mol": -17.4, "centre": "Si2", "centre's_charge": 2.01, "centre's_neighbours": [{"atoms": "Si2–N5", "group": "N(Si)(Si), which leaves", "length_ang": 1.694, "bond_order": 0.8, "charge": -1.35, "hydrogen_bonds_accepted": 0}, {"atoms": "Si2–F1", "group": "F", "length_ang": 1.637, "bond_order": 0.58, "charge": -0.6, "hydrogen_bonds_accepted": 0, "angle_from_the_leaving_atom": 101}, {"atoms": "Si2–F3", "group": "F", "length_ang": 1.601, "bond_order": 0.65, "charge": -0.57, "hydrogen_bonds_accepted": 0, "angle_from_the_leaving_atom": 120}, {"atoms": "Si2–F4", "group": "F", "length_ang": 1.609, "bond_order": 0.62, "charge": -0.56, "hydrogen_bonds_accepted": 1, "angle_from_the_leaving_atom": 119}, {"atoms": "Si2–O9", "group": "OH₂", "length_ang": 2.248, "bond_order": 0.22, "charge": -0.7, "hydrogen_bonds_accepted": 1, "angle_from_the_leaving_atom": 89}], "other_imaginary_modes_counted_as_real_per_cm": ["6i"]}, {"point": "intermediate 1", "what": "an adduct", "molecules": "Si₃H₈NOF₃ + H₃O⁺ + 3 H₂O", "free_energy_at_25_C_kJ_per_mol": {"ωB97M-V": 35.6, "PBE0-D3(BJ)": 35.9, "r²SCAN-D4": 32.6, "LC-ωPBE-D3(BJ)": 32.8, "ωB97M-V in C-PCM": 58.5}, "energy_without_thermal_terms_by_ωB97M-V_kJ_per_mol": -35.4, "centre": "Si2", "centre's_charge": 1.98, "centre's_neighbours": [{"atoms": "Si2–N5", "group": "N(Si)(Si), which leaves", "length_ang": 1.732, "bond_order": 0.75, "charge": -1.33, "hydrogen_bonds_accepted": 0}, {"atoms": "Si2–F1", "group": "F", "length_ang": 1.689, "bond_order": 0.51, "charge": -0.62, "hydrogen_bonds_accepted": 0, "angle_from_the_leaving_atom": 93}, {"atoms": "Si2–F3", "group": "F", "length_ang": 1.69, "bond_order": 0.51, "charge": -0.62, "hydrogen_bonds_accepted": 0, "angle_from_the_leaving_atom": 93}, {"atoms": "Si2–F4", "group": "F", "length_ang": 1.631, "bond_order": 0.61, "charge": -0.59, "hydrogen_bonds_accepted": 0, "angle_from_the_leaving_atom": 121}, {"atoms": "Si2–O10", "group": "OH₂", "length_ang": 1.75, "bond_order": 0.53, "charge": -0.7, "hydrogen_bonds_accepted": 0, "angle_from_the_leaving_atom": 124}]}, {"point": "saddle 2", "what": "Between the two ends of its descents, H27 moves from O11 to O9 and H28 moves from O8 to N5.", "unstable_mode_per_cm": "985i", "that_mode_mostly_changes": ["N5–H28", "O8–H28"], "free_energy_at_25_C_kJ_per_mol": {"ωB97M-V": 53.9, "PBE0-D3(BJ)": 49.3, "r²SCAN-D4": 41.3, "LC-ωPBE-D3(BJ)": 45.6, "ωB97M-V in C-PCM": 63.1}, "energy_without_thermal_terms_by_ωB97M-V_kJ_per_mol": -0.3, "centre": "Si2", "centre's_charge": 1.99, "centre's_neighbours": [{"atoms": "Si2–N5", "group": "N(Si)(Si), which leaves", "length_ang": 1.8, "bond_order": 0.62, "charge": -1.23, "hydrogen_bonds_accepted": 1}, {"atoms": "Si2–F1", "group": "F", "length_ang": 1.682, "bond_order": 0.51, "charge": -0.62, "hydrogen_bonds_accepted": 0, "angle_from_the_leaving_atom": 90}, {"atoms": "Si2–F3", "group": "F", "length_ang": 1.626, "bond_order": 0.63, "charge": -0.58, "hydrogen_bonds_accepted": 0, "angle_from_the_leaving_atom": 120}, {"atoms": "Si2–F4", "group": "F", "length_ang": 1.679, "bond_order": 0.52, "charge": -0.61, "hydrogen_bonds_accepted": 0, "angle_from_the_leaving_atom": 92}, {"atoms": "Si2–O11", "group": "OH₂", "length_ang": 1.705, "bond_order": 0.6, "charge": -0.73, "hydrogen_bonds_accepted": 0, "angle_from_the_leaving_atom": 119}], "other_changing_bonds": [{"atoms": "N5–H28", "length_ang": 1.326, "bond_order": 0.39}, {"atoms": "O8–H28", "length_ang": 1.206, "bond_order": 0.43}, {"atoms": "O9–H27", "length_ang": 1.406, "bond_order": 0.26}, {"atoms": "O11–H27", "length_ang": 1.07, "bond_order": 0.56}], "other_imaginary_modes_counted_as_real_per_cm": ["18i"]}, {"point": "intermediate 2", "what": "an adduct", "molecules": "Si₃H₈NOF₃ + H₃O⁺ + 3 H₂O", "free_energy_at_25_C_kJ_per_mol": {"ωB97M-V": 23.0, "PBE0-D3(BJ)": 26.1, "r²SCAN-D4": 21.8, "LC-ωPBE-D3(BJ)": 21.6, "ωB97M-V in C-PCM": 35.0}, "energy_without_thermal_terms_by_ωB97M-V_kJ_per_mol": -48.5, "centre": "Si2", "centre's_charge": 2.0, "centre's_neighbours": [{"atoms": "Si2–N5", "group": "NH(Si)(Si), which leaves", "length_ang": 1.993, "bond_order": 0.43, "charge": -1.1, "hydrogen_bonds_accepted": 0}, {"atoms": "Si2–F1", "group": "F", "length_ang": 1.664, "bond_order": 0.57, "charge": -0.62, "hydrogen_bonds_accepted": 0, "angle_from_the_leaving_atom": 177}, {"atoms": "Si2–F3", "group": "F", "length_ang": 1.625, "bond_order": 0.6, "charge": -0.59, "hydrogen_bonds_accepted": 0, "angle_from_the_leaving_atom": 87}, {"atoms": "Si2–F4", "group": "F", "length_ang": 1.629, "bond_order": 0.59, "charge": -0.58, "hydrogen_bonds_accepted": 0, "angle_from_the_leaving_atom": 86}, {"atoms": "Si2–O12", "group": "OH", "length_ang": 1.651, "bond_order": 0.71, "charge": -0.88, "hydrogen_bonds_accepted": 1, "angle_from_the_leaving_atom": 88}]}, {"point": "saddle 3", "what": "Between the two ends of its descents, Si2–N5 breaks.", "unstable_mode_per_cm": "97i", "that_mode_mostly_changes": ["Si2–N5"], "free_energy_at_25_C_kJ_per_mol": {"ωB97M-V": 28.4, "PBE0-D3(BJ)": 33.0, "r²SCAN-D4": 25.5, "LC-ωPBE-D3(BJ)": 33.5, "ωB97M-V in C-PCM": 40.6}, "energy_without_thermal_terms_by_ωB97M-V_kJ_per_mol": -37.6, "centre": "Si2", "centre's_charge": 2.07, "centre's_neighbours": [{"atoms": "Si2–N5", "group": "NH(Si)(Si), which leaves", "length_ang": 2.596, "bond_order": 0.15, "charge": -1.15, "hydrogen_bonds_accepted": 0}, {"atoms": "Si2–F1", "group": "F", "length_ang": 1.622, "bond_order": 0.61, "charge": -0.58, "hydrogen_bonds_accepted": 1, "angle_from_the_leaving_atom": 176}, {"atoms": "Si2–F3", "group": "F", "length_ang": 1.592, "bond_order": 0.65, "charge": -0.56, "hydrogen_bonds_accepted": 0, "angle_from_the_leaving_atom": 77}, {"atoms": "Si2–F4", "group": "F", "length_ang": 1.592, "bond_order": 0.65, "charge": -0.56, "hydrogen_bonds_accepted": 0, "angle_from_the_leaving_atom": 79}, {"atoms": "Si2–O9", "group": "OH", "length_ang": 1.603, "bond_order": 0.8, "charge": -0.89, "hydrogen_bonds_accepted": 1, "angle_from_the_leaving_atom": 80}]}, {"point": "the products' complex", "molecules": "SiH₂O₂F₃⁻ + Si₂H₈N⁺ + H₃O⁺ + 2 H₂O", "free_energy_at_25_C_kJ_per_mol": {"ωB97M-V": -8.3, "PBE0-D3(BJ)": -7.3, "r²SCAN-D4": -12.9, "LC-ωPBE-D3(BJ)": -10.4, "ωB97M-V in C-PCM": -0.8}, "energy_without_thermal_terms_by_ωB97M-V_kJ_per_mol": -81.6, "centre": "Si2", "centre's_charge": 2.01, "centre's_neighbours": [{"atoms": "Si2–N5", "group": "NH₂(Si)(Si), which leaves", "length_ang": 3.791, "bond_order": 0, "charge": -0.96, "hydrogen_bonds_accepted": 0}, {"atoms": "Si2–F1", "group": "F", "length_ang": 1.634, "bond_order": 0.6, "charge": -0.6, "hydrogen_bonds_accepted": 0}, {"atoms": "Si2–F3", "group": "F", "length_ang": 1.708, "bond_order": 0.48, "charge": -0.62, "hydrogen_bonds_accepted": 1}, {"atoms": "Si2–F4", "group": "F", "length_ang": 1.696, "bond_order": 0.52, "charge": -0.65, "hydrogen_bonds_accepted": 0}, {"atoms": "Si2–O9", "group": "OH", "length_ang": 1.671, "bond_order": 0.68, "charge": -0.88, "hydrogen_bonds_accepted": 1}, {"atoms": "Si2–O10", "group": "OH", "length_ang": 1.682, "bond_order": 0.66, "charge": -0.85, "hydrogen_bonds_accepted": 1}]}], "barrier": {"at_25_C_kJ_per_mol": {"ωB97M-V": 53.9, "PBE0-D3(BJ)": 49.3, "r²SCAN-D4": 45.2, "LC-ωPBE-D3(BJ)": 47.4, "ωB97M-V in C-PCM": 63.1}, "range_over_the_methods_kJ_per_mol": 17.9, "that_range_as_percent_of_ωB97M-V's_barrier": 33, "by_ωB97M-V_it_runs": "from the separate reactants to saddle 2", "its_parts_by_ωB97M-V_kJ_per_mol": {"energy_in_a_vacuum": 42.8, "the_continuum": -43.1, "zero_point_energy": -3.4, "thermal_enthalpy": -2.5, "minus_T_times_entropy": 60.1}, "the_same_rise_by_the_structures'_B3LYP-D4_kJ_per_mol": 51.5}, "rates": [{"celsius": 25, "barrier_by_ωB97M-V_kJ_per_mol": 53.9, "log10_of_the_rate_per_second_with_1_mol_per_L_of_etchant": {"ωB97M-V": 3.4, "PBE0-D3(BJ)": 4.2, "r²SCAN-D4": 4.9, "LC-ωPBE-D3(BJ)": 4.5, "ωB97M-V in C-PCM": 1.7}, "log10_of_the_dilute_rate_constant_from_the_separate_reactants_by_ωB97M-V_L_per_mol_s": 3.4}, {"celsius": 80, "barrier_by_ωB97M-V_kJ_per_mol": 65.2, "log10_of_the_rate_per_second_with_1_mol_per_L_of_etchant": {"ωB97M-V": 3.2, "PBE0-D3(BJ)": 3.9, "r²SCAN-D4": 4.7, "LC-ωPBE-D3(BJ)": 4.3, "ωB97M-V in C-PCM": 1.9}}, {"celsius": 160, "barrier_by_ωB97M-V_kJ_per_mol": 81.6, "log10_of_the_rate_per_second_with_1_mol_per_L_of_etchant": {"ωB97M-V": 3.1, "PBE0-D3(BJ)": 3.7, "r²SCAN-D4": 4.4, "LC-ωPBE-D3(BJ)": 4.1, "ωB97M-V in C-PCM": 2.0}}], "other_minima": [{"point": "intermediate 3", "what": "an adduct", "molecules": "Si₃H₇NOF₃⁻ + 2 H₃O⁺ + 2 H₂O", "free_energy_at_25_C_kJ_per_mol": {"ωB97M-V": 38.7, "PBE0-D3(BJ)": 40.3, "r²SCAN-D4": 33.9, "LC-ωPBE-D3(BJ)": 38.4, "ωB97M-V in C-PCM": 62.2}, "energy_without_thermal_terms_by_ωB97M-V_kJ_per_mol": -33.3, "centre": "Si2", "centre's_charge": 1.96, "centre's_neighbours": [{"atoms": "Si2–N5", "group": "N(Si)(Si), which leaves", "length_ang": 1.732, "bond_order": 0.75, "charge": -1.33, "hydrogen_bonds_accepted": 0}, {"atoms": "Si2–F1", "group": "F", "length_ang": 1.742, "bond_order": 0.45, "charge": -0.58, "hydrogen_bonds_accepted": 1, "angle_from_the_leaving_atom": 91}, {"atoms": "Si2–F3", "group": "F", "length_ang": 1.648, "bond_order": 0.58, "charge": -0.58, "hydrogen_bonds_accepted": 1, "angle_from_the_leaving_atom": 120}, {"atoms": "Si2–F4", "group": "F", "length_ang": 1.695, "bond_order": 0.51, "charge": -0.62, "hydrogen_bonds_accepted": 0, "angle_from_the_leaving_atom": 94}, {"atoms": "Si2–O9", "group": "OH", "length_ang": 1.691, "bond_order": 0.65, "charge": -0.82, "hydrogen_bonds_accepted": 1, "angle_from_the_leaving_atom": 124}]}], "net_reaction": {"about": "That bond's reaction with the neutral reagent, between separate molecules in the continuum with no explicit water, each at 1 mol/L but for water, which is pure. Against eight measured equilibria, ωB97M-V's net reactions are 28 kJ/mol (109%) too favourable for the four in which HF replaces a borate's OH, and 6 (47%) off on average for the rest.", "smiles": "F[Si](F)(F)N([SiH3])[SiH3] + O >> O[Si](F)(F)F + [SiH3]N[SiH3]", "free_energy_at_25_C_kJ_per_mol": {"ωB97M-V": -38.2, "PBE0-D3(BJ)": -36.5, "r²SCAN-D4": -42.2, "LC-ωPBE-D3(BJ)": -33.6, "CCSD(T)": -39.1, "ωB97M-V in C-PCM": -42.2}, "energy_without_thermal_terms_by_ωB97M-V_kJ_per_mol": -18.8}, "other_saddles_or_held_points": {"about": "These are the structures' own B3LYP-D4 energies, with no thermal terms, above the reactants' complex. None is on the paths above.", "list": [{"between": ["an adduct", "an adduct"], "is_a_saddle": true, "energy_kJ_per_mol": -18.0, "changing_bonds_ang": ["O–H 1.27", "O–H 1.15"]}, {"between": ["the products' complex", "an adduct"], "is_a_saddle": true, "energy_kJ_per_mol": -1.7, "changing_bonds_ang": ["Si–N 2.79"]}, {"between": ["intermediate 3", "intermediate 1"], "is_a_saddle": true, "energy_kJ_per_mol": 2.7, "changing_bonds_ang": ["O–H 1.27", "O–H 1.15"]}, {"between": ["intermediate 2", "an adduct"], "is_a_saddle": true, "energy_kJ_per_mol": 4.1, "changing_bonds_ang": ["Si–O 2.82"]}, {"between": ["intermediate 3", "intermediate 2"], "is_a_saddle": true, "energy_kJ_per_mol": 4.1, "changing_bonds_ang": ["N–H 1.32", "O–H 1.22"]}]}, "starts_in_the_search": 9777, "series": ["Si–N(SiH₃)₂, with NH₂ or F on the centre, in which what changes is the number of F groups on the centre", "SiF₃ bound to N, in which what changes is the group that leaves", "SiF₃ bound to SiH₃ through a bridge, in which what changes is the bridge", "SiF₃–N(SiH₃)₂ with each etchant"], "structures_ang": {"the separate cluster": ["F -1.927 -1.935 0.408", "Si -1.650 -0.385 0.175", "F -2.467 0.034 -1.125", "F -2.358 0.335 1.406", "N -0.030 0.000 -0.006", "Si 1.137 -0.373 1.275", "Si 0.601 0.782 -1.466", "H 1.771 0.876 1.752", "H 2.174 -1.291 0.753", "H 0.373 -1.018 2.368", "H 2.046 0.982 -1.212", "H 0.401 -0.089 -2.646", "H -0.073 2.082 -1.682"], "the reactants' complex": ["F -1.112 0.035 -0.894", "Si -1.379 1.031 0.317", "F -2.899 1.475 0.099", "F -0.515 2.338 0.057", "N -1.172 0.368 1.844", "Si 0.165 0.729 2.947", "Si -2.368 -0.778 2.479", "O 0.982 -1.899 -2.760", "O -0.070 2.251 -3.142", "O 1.707 0.526 -2.373", "O 1.656 0.254 0.169", "O 0.917 -2.374 -0.025", "H 0.802 2.005 2.566", "H -0.440 0.842 4.297", "H 1.149 -0.374 2.971", "H -3.330 -0.090 3.369", "H -3.078 -1.377 1.326", "H -1.634 -1.812 3.243", "H 1.011 1.206 -2.676", "H 0.886 -2.181 -1.819", "H 0.103 -2.010 -3.155", "H 0.210 2.744 -3.930", "H -0.215 2.927 -2.460", "H 1.384 -0.418 -2.628", "H 1.725 0.514 -1.345", "H 1.485 -0.719 0.218", "H 2.505 0.399 0.613", "H 1.478 -3.091 0.311", "H 0.047 -2.522 0.381"], "saddle 1": ["F -2.056 2.492 0.548", "Si -0.776 1.507 0.811", "F 0.026 2.480 1.798", "F -0.258 1.513 -0.713", "N -1.540 0.122 1.415", "Si -0.962 -0.833 2.770", "Si -3.108 -0.325 0.744", "O 2.908 1.372 -1.080", "O 1.192 0.437 1.000", "O 1.955 -0.599 -2.402", "O -0.357 0.095 -3.270", "O 1.370 -1.977 -0.249", "H -2.158 -1.284 3.521", "H -0.204 -2.025 2.328", "H -0.111 0.005 3.643", "H -3.242 -1.794 0.895", "H -4.227 0.338 1.454", "H -3.140 0.039 -0.691", "H 1.744 -1.223 -1.637", "H 2.687 2.249 -1.432", "H 2.348 1.261 -0.281", "H 1.285 -0.478 0.626", "H 1.702 0.468 1.826", "H 2.365 0.235 -1.955", "H 1.050 -0.316 -2.801", "H -0.685 0.706 -2.587", "H -0.357 0.608 -4.094", "H 0.522 -2.452 -0.259", "H 2.025 -2.620 0.070"], "intermediate 1": ["F -1.943 1.323 0.722", "Si -0.979 0.172 1.496", "F 0.160 -0.795 2.283", "F -1.726 0.475 2.914", "N -1.515 -1.117 0.471", "Si -2.726 -0.798 -0.754", "Si -0.840 -2.719 0.680", "O 2.813 0.351 1.091", "O 2.149 -0.773 -1.193", "O 0.365 1.229 1.120", "O 0.647 0.782 -2.369", "O 0.288 2.989 -0.751", "H -3.027 -2.081 -1.434", "H -2.238 0.147 -1.791", "H -3.992 -0.277 -0.187", "H 0.608 -2.763 0.343", "H -1.535 -3.629 -0.261", "H -1.027 -3.251 2.050", "H 3.067 -0.267 1.797", "H 3.522 1.016 1.047", "H 2.449 -0.363 -0.321", "H 1.679 -1.599 -0.971", "H 1.455 -0.093 -1.692", "H 0.292 1.976 0.430", "H 1.321 0.912 1.202", "H -0.241 0.406 -2.495", "H 0.511 1.609 -1.845", "H -0.537 3.491 -0.858", "H 1.001 3.649 -0.725"], "saddle 2": ["F -0.056 1.778 0.747", "Si -1.268 0.833 0.063", "F -2.387 1.929 0.503", "F -2.448 -0.074 -0.714", "N -0.862 -0.520 1.178", "Si -1.853 -2.023 1.053", "Si -0.471 0.013 2.861", "O 1.411 -1.312 0.395", "O 1.786 1.993 -1.675", "O -1.104 -0.175 -3.597", "O -0.447 0.955 -1.426", "O 3.106 0.700 0.352", "H -1.266 -2.967 2.030", "H -1.710 -2.587 -0.302", "H -3.260 -1.752 1.411", "H -0.839 -1.112 3.749", "H -1.274 1.201 3.211", "H 0.977 0.281 2.956", "H 3.078 1.207 1.181", "H 2.082 -0.558 0.384", "H 1.359 -1.657 -0.513", "H 2.179 1.770 -2.535", "H 2.363 1.567 -0.993", "H -1.916 0.197 -3.979", "H -1.293 -1.121 -3.482", "H -0.761 0.482 -2.290", "H 0.513 1.414 -1.541", "H 0.326 -0.913 0.741", "H 4.037 0.452 0.232"], "intermediate 2": ["F -0.205 -2.614 -1.322", "Si -0.055 -0.957 -1.328", "F 1.562 -1.036 -1.180", "F -0.659 -0.864 -2.838", "N 0.153 1.022 -1.430", "Si 0.966 1.587 -2.953", "Si -1.380 1.941 -1.096", "O 1.962 1.572 0.875", "O 0.084 0.359 2.179", "O 0.522 -1.944 3.112", "O -1.609 -2.840 1.567", "O -0.983 -0.724 0.017", "H 1.668 2.844 -2.620", "H -0.103 1.829 -3.943", "H 1.910 0.553 -3.411", "H -2.495 1.212 -1.726", "H -1.531 2.084 0.362", "H -1.216 3.270 -1.729", "H 2.140 2.495 1.120", "H 0.805 1.250 -0.651", "H 0.902 0.826 1.797", "H -0.425 0.054 1.368", "H 0.353 -0.535 2.644", "H 2.832 1.145 0.822", "H 0.366 -2.051 4.063", "H -1.551 -3.720 1.161", "H -2.477 -2.817 2.000", "H -0.231 -2.397 2.662", "H -1.305 -1.544 0.480"], "saddle 3": ["F -1.423 1.715 1.268", "Si -1.342 0.167 0.792", "F -2.264 -0.503 1.903", "F -2.083 0.275 -0.613", "N -1.408 -2.321 0.053", "Si -1.488 -2.446 -1.704", "Si -0.125 -3.149 0.934", "O 1.863 2.570 -0.629", "O 0.226 -0.165 0.771", "O 1.719 0.231 -1.641", "O -0.466 3.625 -0.745", "O 1.961 1.574 1.818", "H -1.199 -3.834 -2.153", "H -2.848 -2.068 -2.142", "H -0.469 -1.551 -2.294", "H 1.137 -2.935 0.191", "H -0.397 -4.609 0.992", "H -0.035 -2.636 2.317", "H 1.982 2.310 0.335", "H -2.324 -2.533 0.463", "H 0.941 3.024 -0.691", "H 0.858 0.464 1.223", "H -0.972 3.263 0.004", "H 1.193 -0.181 -0.926", "H 1.177 0.131 -2.440", "H 1.804 1.671 -1.133", "H -0.473 4.588 -0.620", "H 2.808 1.199 2.112", "H 1.647 2.126 2.554"], "the products' complex": ["F 0.583 3.753 -0.820", "Si -0.298 2.388 -0.995", "F 0.943 1.508 -0.219", "F -1.527 3.269 -1.765", "N -0.735 -0.545 1.367", "Si 0.834 -0.326 2.286", "Si -2.185 -1.155 2.296", "O 3.123 0.086 -1.142", "O -1.324 1.905 0.233", "O -0.056 1.452 -2.370", "O 1.115 -0.818 -2.445", "O -0.292 -2.324 -0.833", "H 0.743 -1.266 3.424", "H 1.934 -0.682 1.378", "H 0.858 1.073 2.746", "H -2.282 -0.300 3.494", "H -3.344 -1.010 1.396", "H -1.893 -2.561 2.632", "H -1.125 -2.624 -1.234", "H 2.546 0.718 -0.667", "H -0.990 0.383 0.926", "H -2.246 2.190 0.148", "H 0.606 0.074 -2.462", "H -0.633 1.662 -3.121", "H -0.571 -1.189 0.555", "H 1.987 -0.590 -1.952", "H 3.481 -0.496 -0.453", "H 0.585 -1.441 -1.848", "H 0.163 -3.137 -0.555"], "intermediate 3": ["F 0.830 0.017 0.041", "Si -0.391 -1.209 0.240", "F -0.146 -1.110 1.867", "F -1.655 -2.307 0.508", "N 0.526 -2.331 -0.709", "Si 0.002 -4.001 -0.795", "Si 1.934 -1.785 -1.595", "O -1.048 1.950 -1.768", "O -1.476 -0.092 -0.418", "O -0.415 1.287 3.351", "O 0.862 2.237 1.395", "O -0.618 3.858 -0.050", "H -0.157 -4.604 0.550", "H 1.059 -4.764 -1.503", "H -1.260 -4.173 -1.556", "H 1.627 -0.627 -2.469", "H 3.078 -1.439 -0.716", "H 2.367 -2.900 -2.474", "H -1.205 1.073 -1.191", "H -0.245 1.824 -2.307", "H -0.881 2.729 -1.138", "H 0.926 1.428 0.815", "H -2.394 -0.393 -0.501", "H -0.412 0.344 3.096", "H 0.050 1.330 4.202", "H 0.342 1.920 2.246", "H 0.297 2.910 0.898", "H -0.166 4.649 -0.393", "H -1.433 4.180 0.373"]}, "run_times": ["search by a learned potential (OrbMol-v2) plus a model of solvation (29 atoms): 949 s on 32 vCPUs (AMD EPYC).", "convergence of saddles, with the descents to their ends, by B3LYP-D4 in C-PCM water, in PySCF, 10 runs (29 atoms): 541 to 992 s each on 8 vCPUs (AMD EPYC, Intel Xeon).", "relaxation of the lowest candidates by B3LYP-D4 in C-PCM water, in PySCF, 6 runs (29 atoms): 48 to 623 s each on 8 vCPUs (AMD EPYC, Intel Xeon).", "vibrations by B3LYP-D4 in C-PCM water, in PySCF, 8 runs (29 atoms): 512 to 986 s each on 32 vCPUs (AMD EPYC, Intel Xeon).", "def2-TZVPD single points in PySCF, in four functionals in SMD water, and in ωB97M-V also in C-PCM and a vacuum, 13 runs (29 atoms): 433 to 800 s each on 8 vCPUs (AMD EPYC, Intel Xeon).", "search by a learned potential (OrbMol-v2) plus a model of solvation, 2 runs (13 to 16 atoms): 105 to 562 s each on 16 vCPUs (AMD EPYC).", "relaxation of the lowest candidates by B3LYP-D4 in C-PCM water, in PySCF, 5 runs (3 to 16 atoms): 16 to 225 s each on 4 vCPUs (AMD EPYC).", "vibrations by B3LYP-D4 in C-PCM water, in PySCF (13 atoms): 154 s on 16 vCPUs (Intel Xeon).", "vibrations by B3LYP-D4 in C-PCM water, in PySCF, 4 runs (3 to 16 atoms): 7 to 362 s each on 4 vCPUs (AMD EPYC).", "search by a learned potential (OrbMol-v2) plus a model of solvation, 3 runs (3 to 10 atoms): 10 to 133 s each on 4 vCPUs (AMD EPYC).", "def2-TZVPD single points in PySCF, in four functionals in SMD water, and in ωB97M-V also in C-PCM and a vacuum, 5 runs (3 to 16 atoms): 18 to 190 s each on 4 vCPUs (AMD EPYC)."]}